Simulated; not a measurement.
{"formula": "YPdSi", "space_group": "Pmmn", "property": "relaxed structure and formation energy", "method": {"name": "r²SCAN", "program": "dft", "known_error": "On alloys and other crystals with few anions or none in our tests, it missed measured formation enthalpies by 0.05 eV per atom and volumes by 1.5% on average. Its competing phases and elements may have used one too. Put on one zero, their energies agreed within 0.13 meV per atom in nine of ten, but about one magnetic run in fifty ended in another state."}, "notes": ["A learned potential took the relaxation's first steps, and DFT finished it. No distortion of lower symmetry was looked for, except any that an order of spins or orbitals brings, so the crystal may be unstable against one.", "The hull is built from a list of measured and predicted phases of these elements, in the same method. Most of those were relaxed by a learned potential and then loosely by DFT, which in a few left the potential's cell as it was.", "In our tests the cohesive energies of 22 transition metals missed by 0.4 eV per atom on average, and a compound carries its elements' errors in proportion.", "The states at the Fermi level are averaged over about 0.1 eV.", "A label such as Y1 counts that element's sites, in the structure's order."], "caution": "Some of these results are doubtful; see the notes after them.", "structure": {"origin_choice": 2, "cell": {"a": 4.322, "b": 13.996, "c": 7.437}, "sites": [["Y", "2a", 0.25, 0.25, 0.1995], ["Y", "2b", 0.25, 0.75, 0.2081], ["Y", "4e", 0.25, 0.002, 0.2891], ["Pd", "4e", 0.25, 0.1419, 0.5762], ["Pd", "4e", 0.25, 0.5947, 0.9186], ["Si", "4e", 0.25, 0.1036, 0.9077], ["Si", "4e", 0.25, 0.6576, 0.5904]], "relaxed_in": "r²SCAN", "before_relaxation": {"source": "a calculated one from the Materials Project", "space_group": "Pmmn", "origin_choice": 2, "cell": {"a": 4.318, "b": 13.986, "c": 7.444}, "sites": [["Y", "2a", 0.25, 0.25, 0.1998], ["Y", "2b", 0.25, 0.75, 0.2077], ["Y", "4e", 0.25, 0.0017, 0.2896], ["Pd", "4e", 0.25, 0.1417, 0.5765], ["Pd", "4e", 0.25, 0.5942, 0.9181], ["Si", "4e", 0.25, 0.1036, 0.9075], ["Si", "4e", 0.25, 0.6576, 0.5906]]}}, "values": {"formation_energy_eV_per_atom": -1.052, "energy_above_hull_meV_per_atom": 0, "cohesive_energy_eV_per_atom": 5.35, "band_gap_eV": 0.0, "states_at_fermi_level_per_eV_per_atom": 0.29, "unenhanced_sommerfeld_coefficient_mJ_per_K2_per_mol_of_atoms": 0.69, "density_g_per_cm3": 6.6, "volume_Å3_per_atom": 18.74, "magnetic_order": "none", "dimensions_of_bonding": 3, "is_polar": false, "nearest_neighbours_Å": {"Pd–Si": 2.5, "Y–Pd": 2.9, "Y–Si": 2.96}, "neighbours": {"Y1": "6 Si (4 at 2.96 and 2 at 2.98 Å), 6 Pd (2 at 3.18 and 4 at 3.19 Å) and 4 Y (2 at 3.53 and 2 at 3.72 Å)", "Y2": "6 Pd (2 at 3.06 and 4 at 3.09 Å), 6 Si (4 at 3.10 and 2 at 3.12 Å) and 4 Y (2 at 3.58 and 2 at 3.72 Å)", "Y3": "6 Pd at 2.90 to 3.12 Å, 6 Si at 3.00 to 3.20 Å and 2 Y at 3.53 and 3.58 Å", "Pd1": "3 Si (2 at 2.50 and 1 at 2.52 Å), 6 Y at 2.90 to 3.18 Å and 1 Pd at 3.03 Å", "Pd2": "4 Si (2 at 2.52, 1 at 2.59 and 1 at 2.78 Å) and 6 Y at 2.96 to 3.19 Å", "Si1": "4 Pd (3 at 2.52 and 1 at 2.78 Å) and 6 Y at 2.98 to 3.17 Å", "Si2": "3 Pd (2 at 2.50 and 1 at 2.59 Å), 1 Si at 2.59 Å and 6 Y at 2.96 to 3.20 Å"}, "lowest_mixture_of_other_formulas": [{"formula": "Y5Pd4Si6", "space_group": "Immm", "share_of_atoms": 0.769, "formation_energy_eV_per_atom": -1.019, "structure_is_by_analogy": true}, {"formula": "Y3Pd5Si", "space_group": "Imma", "share_of_atoms": 0.231, "formation_energy_eV_per_atom": -0.979, "structure_is_by_analogy": true}], "energy_above_that_mixture_meV_per_atom": -42}, "notes_on_the_results": {"notes": ["The formation energy is relative to hcp Y (ferromagnetic in r²SCAN, unlike the real metal; the moments lower it by about 40 meV per atom), fcc Pd (ferromagnetic in r²SCAN, unlike the real metal; the moments lower it by about 10 meV per atom) and diamond Si.", "Another structure of this formula, one built by analogy with a form of TbPdSi, in space group Pnma, lies 1 meV per atom above the crystal, which counts as a tie, and has nearly the same volume.", "The relaxed crystal is itself among the listed phases, one from the Materials Project, and the Materials Project or the COD lists a sample in its space group.", "No lower state came from starting with parallel spins."]}, "run_times": {"relaxation_and_ground_state": ["r²SCAN single point, 2 runs (24 atoms): 22 s (72 k-points, light settings) and 34 s (24 k-points, spin-polarised) on 4 vCPUs (AMD EPYC).", "r²SCAN single point, 3 runs (24 atoms): from 12 s (72 k-points, spin-polarised, light settings) to 24 s (216 k-points) on 16 vCPUs, summing to 52 s.", "r²SCAN relaxation (24 atoms, 135 k-points, 5 steps): 24 s on 16 vCPUs (AMD EPYC).", "r²SCAN single point with band energies (24 atoms, 96 k-points, bands at 127 k-points): 32 s on 16 vCPUs (AMD EPYC).", "Together these used 33 vCPU-minutes."]}}